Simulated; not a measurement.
{"formula": "Ti6Nb5Pt", "space_group": "Immm", "property": "relaxed structure and formation energy", "method": {"name": "r²SCAN", "program": "dft", "known_error": "On alloys and other crystals with few anions or none in our tests, it missed measured formation enthalpies by 0.05 eV per atom and volumes by 1.5% on average. Its competing phases and elements may have used any of our builds. Put on one zero, their energies agreed within 0.13 meV per atom in nine of ten, but about one magnetic run in fifty ended in another state."}, "notes": ["A learned potential took the relaxation's first steps, and DFT finished it. No distortion of lower symmetry was looked for, except any that an order of spins or orbitals brings, so the crystal may be unstable against one.", "The values with spin–orbit coupling rest on a further run, with no atom moved. All the others leave it out.", "The hull is built from a list of measured and predicted phases of these elements, in the same method. Most of those were relaxed by a learned potential and then loosely by DFT, which in a few left the potential's cell as it was.", "In our tests the cohesive energies of 22 transition metals missed by 0.4 eV per atom on average, and a compound carries its elements' errors in proportion.", "The states at the Fermi level are averaged over about 0.1 eV.", "A label such as Ti1 counts that element's sites, in the structure's order.", "The formation energy is relative to ω-Ti (lower in r²SCAN than its usual form), bcc Nb and fcc Pt.", "Our list of phases has no other structure of this formula, so none was compared."], "structure": {"cell": {"a": 4.565, "b": 6.595, "c": 13.499}, "sites": [["Ti", "4g", 0, 0.2662, 0], ["Ti", "8l", 0, 0.2421, 0.3362], ["Nb", "2b", 0, 0.5, 0.5], ["Nb", "4i", 0, 0, 0.1586], ["Nb", "4j", 0.5, 0, 0.3252], ["Pt", "2c", 0.5, 0.5, 0]], "relaxed_in": "r²SCAN", "before_relaxation": {"source": "a calculated one from the Alexandria database", "space_group": "Immm", "cell": {"a": 4.592, "b": 6.545, "c": 13.618}, "sites": [["Ti", "4g", 0, 0.261, 0], ["Ti", "8l", 0, 0.2451, 0.3366], ["Nb", "2b", 0, 0.5, 0.5], ["Nb", "4i", 0, 0, 0.1613], ["Nb", "4j", 0.5, 0, 0.3268], ["Pt", "2c", 0.5, 0.5, 0]]}}, "values": {"formation_energy_eV_per_atom": -0.142, "energy_above_hull_meV_per_atom": 90, "cohesive_energy_eV_per_atom": 5.64, "band_gap_eV": 0.0, "states_at_fermi_level_per_eV_per_atom": 1.45, "unenhanced_sommerfeld_coefficient_mJ_per_K2_per_mol_of_atoms": 3.43, "density_g_per_cm3": 7.74, "volume_Å3_per_atom": 16.93, "magnetic_order": "none", "formation_energy_with_spin_orbit_eV_per_atom": -0.143, "band_gap_with_spin_orbit_eV": 0.0, "states_at_fermi_level_with_spin_orbit_per_eV_per_atom": 1.45, "dimensions_of_bonding": 3, "is_polar": false, "nearest_neighbours_Å": {"Ti–Pt": 2.73, "Ti–Nb": 2.76}, "neighbours": {"Ti1": "2 Pt at 2.75 Å, 6 Nb (2 at 2.77, 2 at 2.82 and 2 at 2.88 Å) and 5 Ti (1 at 3.08 and 4 at 3.18 Å)", "Ti2": "1 Pt at 2.73 Å, 7 Nb at 2.76 to 2.88 Å and 6 Ti at 3.18 to 3.40 Å", "Nb1": "8 Ti (4 at 2.79 and 4 at 2.88 Å), 4 Nb at 3.13 Å and 2 Pt at 3.30 Å", "Nb2": "8 Ti (2 at 2.77, 4 at 2.85 and 2 at 2.88 Å) and 6 Nb (2 at 3.13, 2 at 3.20 and 2 at 3.30 Å)", "Nb3": "8 Ti (2 at 2.76, 4 at 2.79 and 2 at 2.82 Å), 4 Nb (2 at 3.20 and 2 at 3.30 Å) and 2 Pt at 3.28 Å", "Pt": "8 Ti (4 at 2.73 and 4 at 2.75 Å) and 6 Nb (4 at 3.28 and 2 at 3.30 Å)"}, "lowest_mixture_of_other_formulas": [{"formula": "Nb", "share_of_atoms": 0.417}, {"formula": "Ti3Pt", "space_group": "Pm-3n", "share_of_atoms": 0.333, "formation_energy_eV_per_atom": -0.694, "structure_is_from": "the Materials Project"}, {"formula": "Ti", "share_of_atoms": 0.25}], "energy_above_that_mixture_meV_per_atom": 90}, "notes_on_the_results": {"notes": ["No lower state came from starting with parallel or opposed spins."]}, "run_times": {"relaxation_and_ground_state": ["The learned potential PET-MAD, first guess at the structure, which DFT may not use (12 atoms): 16 s on 4 vCPUs (Intel Xeon).", "r²SCAN single point, 17 runs (12 atoms): from 21 s (160 k-points, light settings) to 2.3 min (160 k-points, spin-polarised, light settings) on 4 vCPUs (Intel Xeon), summing to 15 min.", "r²SCAN single point, 3 runs (spin-polarised, light settings): from 18 s (12 atoms, 160 k-points) to 31 s (24 atoms, 80 k-points) on 16 vCPUs, summing to 75 s.", "r²SCAN relaxation, 2 runs (12 atoms): 16 s (192 k-points, 8 steps) and 19 s (432 k-points, 5 steps) on 16 vCPUs (Intel Xeon).", "r²SCAN single point with band energies (12 atoms, 240 k-points, bands at 171 k-points): 26 s on 16 vCPUs (Intel Xeon).", "r²SCAN single point with density of states (12 atoms, 135 k-points, 1,080-point k-mesh for the density of states): 10 s on 16 vCPUs (Intel Xeon).", "r²SCAN+SOC single point with density of states (12 atoms, 135 k-points, 1,080-point k-mesh for the density of states): 32 s on 16 vCPUs (AMD EPYC).", "Together these used 1.8 vCPU-hours."]}}